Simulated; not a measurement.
{"formula": "Ag6ZnIn", "space_group": "R-3", "property": "electric field gradients and quadrupole couplings", "method": {"name": "r²SCAN", "program": "dft", "known_error": "In our tests on 74 crystals, 83 quadrupole couplings of various elements lay typically 10% from the measured ones, and within 25% four times in five, though small ones can be far off."}, "notes": ["The gradients are for atoms at rest. Vzz is the tensor's principal value of largest size. A coupling is the size of eQVzz/h, for the isotope's tabulated quadrupole moment Q (Stone, IAEA, INDC(NDS)-0833, 2021).", "Spin–orbit coupling is left out, which can move the gradients at and beside In. In our tests it moved some heavy elements' by next to nothing, and Bi's in Bi₂Se₃ by over half."], "caution": "Some of these results are doubtful; see the notes after them.", "values": {"sites": {"Ag": {"Vzz_1e21_V_per_m2": -5.15, "asymmetry": 0.26}, "Zn": {"Vzz_1e21_V_per_m2": 2.1, "asymmetry": 0.0, "isotope": "67Zn", "quadrupole_coupling_size_MHz": 6.18, "highest_NQR_line_MHz": 1.86}, "In": {"Vzz_1e21_V_per_m2": -5.62, "asymmetry": 0.0, "Vzz_axis": "along c", "isotope": "115In", "quadrupole_coupling_size_MHz": 105, "highest_NQR_line_MHz": 17.5}}}, "structure": {"cell": {"a": 7.167, "c": 9.748}, "sites": [["Ag", "18f", 0.0168, 0.2535, 0.7382], ["Zn", "3a", 0, 0, 0], ["In", "3b", 0, 0, 0.5]], "relaxed_in": "r²SCAN", "starting_structure": "a calculated one from the Alexandria database"}, "ground_state": {"method": "r²SCAN", "program": "dft", "energy_above_hull_meV_per_atom": 103, "magnetic_order": "none"}, "notes_on_the_results": {"notes": ["By Löwdin's projections, In's p orbital along the axis of Vzz holds 0.97 electrons, and the two across it 0.90 each on average. These counts move charge from anions to cations, so they compare only between sites with like neighbours, and to about 0.03 electron. In our tests an imbalance of under 0.2 electron followed the gradient poorly.", "At Ag and Zn, a coarser mesh of k-points may change the gradient by up to a quarter, or by 0.04 × 10²¹ V/m² where it is small.", "The remaining notes are on the crystal's structure and ground state.", "Started from a learned potential's guess instead, DFT relaxes the crystal into another form, with space group R-3 and 18.28 Å³ per atom, which is 27 meV per atom lower.", "Another structure of this formula, one from Alexandria in space group Cmmm, lies 81 meV per atom below the crystal."]}, "run_times": {"this_property": ["r²SCAN single point with electric field gradients, 2 runs (8 atoms): 18 s (1,372 k-points) and 46 s (2,916 k-points) on 16 vCPUs (Intel Xeon).", "r²SCAN single point (8 atoms, 686 k-points): 65 s on 4 vCPUs (Intel Xeon).", "Together these used 21 vCPU-minutes."]}}